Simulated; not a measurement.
{"formula": "Tl3Ca2SbO6", "space_group": "C2/m", "property": "spin–orbit splittings at the band edges", "method": {"name": "r²SCAN with spin–orbit coupling", "program": "dft", "known_error": "In our tests on 11 semiconductors with no atom heavier than tellurium, r²SCAN's split-off energies were typically 5% under the measured ones (in Carrier and Wei, arXiv:cond-mat/0403409), while its gaps are usually too narrow, and its spin splittings have had only one test against measurement (Sakano et al., arXiv:1205.3005)."}, "notes": ["The bands, and so the gap, were made self-consistent with spin–orbit coupling, with no atom moved.", "The crystal has an inversion, which with time reversal keeps every level twofold, so no band's spins are split.", "Coordinates of k are in the reciprocal axes of the conventional cell.", "The remaining notes are on the crystal's structure and ground state.", "The gap in r²SCAN is typically 20 to 30% too narrow, by our tests.", "With spin–orbit coupling a gap in r²SCAN is usually too narrow, so it needn't be nearer the real one than the gap without."], "structure": {"cell": {"a": 5.921, "b": 10.241, "c": 6.625, "beta": 106.06}, "sites": [["Tl", "2a", 0, 0, 0], ["Tl", "4g", 0, 0.3327, 0], ["Ca", "4h", 0, 0.1674, 0.5], ["Sb", "2d", 0, 0.5, 0.5], ["O", "4i", 0.2743, 0, 0.6873], ["O", "8j", 0.2001, 0.3577, 0.6666]], "relaxed_in": "r²SCAN", "starting_structure": "a calculated one from the Alexandria database"}, "values": {"r²SCAN_gap_without_the_coupling_eV": 1.37, "r²SCAN_gap_with_the_coupling_eV": 1.24, "valence_top_at": "near k = (0, 0.5, 0.5)", "conduction_bottom_at": "zone-boundary point k = (0, 1, 0)", "valence_spin_splitting_meV": 0, "valence_spin_splitting_coefficient_α_eV_Å": 0, "conduction_spin_splitting_meV": 0, "conduction_spin_splitting_coefficient_α_eV_Å": 0}, "ground_state": {"method": "r²SCAN", "program": "dft", "energy_above_hull_meV_per_atom": 55, "magnetic_order": "none"}, "notes_on_the_results": {"notes": ["Without the coupling, neither edge is a threefold level that lies clear of the other bands, so no split-off energy is given."]}, "run_times": {"this_property": ["r²SCAN+SOC single point with band energies (12 atoms, 48 k-points, with a search for the band edges over many further k-points): 15 s on 16 vCPUs (Intel Xeon)."]}}